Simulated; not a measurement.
{"material": "amorphous In₇₀Si₂₁Zn₉ oxide", "nominal_atomic_percent": {"In": 27.34, "O": 60.94, "Si": 8.2, "Zn": 3.52}, "how_its_cells_were_made": "The learned potential PET-MAD-S 1.6 cooled 6 melts of about 102 atoms (starting temperature 3000 to 3900 K) at 67 to 85 K/ps, with its pressure corrected to DFT's, to 45% of their starting temperature, and then to 300 K in a few ps. VASP, in r²SCAN+rVV10 without spin, then relaxed each glass's atoms and volume at 0 K. Springs kept the hot anions from pairing. So fast a quench leaves more disorder than a real glass has, and the composition may really crystallise or unmix.", "cell": "Number 2 of 6. One cell's values scatter about the glass's.", "atoms_in_the_cell": {"In": 28, "O": 63, "Si": 9, "Zn": 3}, "structure": {"method": "A learned potential's quench, last relaxed in r²SCAN+rVV10 by our DFT code.", "cubic_cell_side_angstrom": 11.028, "positions_angstrom": {"In": [[5.51, 9.89, 8.38], [1.79, 6.38, 1.46], [5.01, 6.65, 1.33], [6.95, 4.98, 3.27], [0.98, 0.81, 3.57], [4.59, 2.72, 0.88], [2.1, 2.79, 9.01], [8.88, 5.0, 6.05], [4.65, 5.26, 6.1], [1.15, 6.16, 7.42], [3.24, 8.33, 6.59], [4.26, 6.62, 9.34], [7.15, 4.74, 10.85], [7.73, 1.46, 0.04], [8.31, 10.41, 5.65], [8.6, 10.09, 9.21], [5.45, 10.37, 0.69], [0.9, 4.52, 4.22], [2.98, 0.9, 6.72], [6.06, 1.25, 3.67], [0.05, 0.54, 0.17], [10.3, 3.96, 9.8], [6.92, 7.53, 6.61], [6.64, 8.66, 3.25], [9.72, 7.48, 3.81], [0.98, 8.58, 9.69], [10.84, 0.91, 7.89], [9.06, 10.58, 2.34]], "O": [[2.66, 3.27, 0.03], [2.44, 0.5, 8.94], [4.09, 8.57, 4.72], [10.63, 9.21, 4.39], [1.01, 4.56, 8.77], [2.49, 7.54, 8.62], [8.94, 5.51, 9.65], [5.77, 4.42, 1.55], [6.04, 6.43, 10.44], [4.95, 10.03, 2.81], [4.26, 4.14, 4.47], [7.4, 9.51, 7.48], [7.87, 8.41, 4.99], [9.01, 10.82, 0.17], [10.15, 10.32, 6.64], [8.7, 1.09, 8.27], [9.04, 3.17, 6.87], [8.54, 8.06, 9.8], [2.86, 6.21, 6.19], [7.32, 1.16, 6.0], [1.12, 8.46, 6.51], [6.24, 1.21, 1.44], [3.99, 2.42, 8.1], [5.14, 7.76, 7.69], [8.67, 6.71, 7.37], [1.31, 2.09, 7.15], [6.64, 10.86, 9.91], [11.0, 5.35, 5.87], [6.28, 8.51, 1.1], [10.76, 10.27, 9.27], [10.8, 7.18, 8.71], [3.27, 7.93, 2.24], [4.81, 4.85, 8.19], [8.69, 8.5, 2.29], [9.86, 1.14, 4.2], [1.06, 1.96, 1.66], [7.62, 2.91, 3.76], [0.25, 4.38, 0.63], [4.2, 2.11, 2.82], [1.8, 10.21, 11.02], [2.12, 4.41, 2.37], [4.13, 9.57, 10.01], [7.42, 10.69, 3.68], [0.25, 6.25, 2.99], [5.84, 6.73, 3.23], [8.23, 5.74, 1.4], [0.13, 2.03, 9.76], [5.64, 3.2, 10.13], [2.35, 10.15, 3.14], [3.38, 6.14, 0.15], [8.73, 5.72, 4.14], [4.33, 1.56, 5.2], [1.99, 2.62, 4.39], [10.2, 3.61, 3.32], [6.65, 5.56, 5.81], [3.92, 0.77, 0.17], [4.06, 10.22, 7.02], [9.01, 1.71, 1.86], [0.03, 10.63, 2.05], [1.38, 10.91, 5.49], [6.6, 2.9, 7.77], [0.64, 7.85, 0.59], [8.46, 3.19, 10.46]], "Si": [[3.62, 9.16, 3.31], [9.22, 6.89, 8.9], [1.5, 3.44, 1.18], [0.35, 9.66, 5.75], [3.63, 2.69, 4.23], [3.08, 10.83, 10.23], [7.89, 2.08, 7.21], [9.16, 2.36, 3.34], [5.26, 3.3, 8.56]], "Zn": [[8.0, 7.61, 0.63], [1.35, 9.23, 1.74], [9.92, 5.08, 1.98]]}}, "density": {"method": "The volume that VASP's r²SCAN+rVV10 gave after the learned potential's quench.", "known_error": "It was 4% from the measured density (root mean square) in 45 oxide glasses and dense films.", "g_per_cm3": 5.78}, "thermal_conductivity": {"method": "Calculated by the harmonic theory of Allen and Feldman, in r²SCAN+rVV10 without spin, by our plane-wave PAW DFT code. That relaxed the cell's atoms again at its volume, to 0.003 eV/Å, and found its force constants by perturbation theory, at 500 eV and Γ. They were interpolated to 4×4×4 wavevectors, with the long-ranged forces of the Born charges. A mode's diffusivity sums its couplings to the others by the heat flux, and we gave that sum's delta function a Gaussian's standard deviation of 1.1 meV, which is four spacings of the lower half of the modes. The modes have Bose–Einstein statistics, and the structure is frozen at every temperature. Anharmonicity, the long free paths of sound waves, any electrons' heat and a film's interfaces are left out.", "known_error": "It usually reads low, and it failed its check on films. For about 55 bulk oxide glasses at room temperature, it gave a median 0.8 of the measured value, and 0.65 to 1.1 for eight in ten. About a quarter of those were measured as diffusivities, which we multiplied by our own heat capacities. For 19 oxide and nitride films the median was 0.8 too, but that range was 0.5 to 1.6, and it predicted the changes between one laboratory's films no better than assuming none. In–Zn and In–Ga–Zn oxides read 0.45 to 0.75, and no oxide of Hf or Zr could be checked. Other temperatures are nearly unchecked, and the cold values can be much lower still, as Si₃N₄'s was at 100 K.", "at_300_k_w_per_m_k": 0.683, "along_x_y_and_z_at_300_k_w_per_m_k": [0.73, 0.653, 0.665], "by_temperature_w_per_m_k": {"100 K": 0.406, "150 K": 0.519, "200 K": 0.595, "250 K": 0.647, "300 K": 0.683, "400 K": 0.728, "500 K": 0.753, "600 K": 0.768}}, "dielectric_response": {"method": "Perturbation theory in r²SCAN+rVV10 by our DFT code, on a shifted 2×2×2 mesh, with the ions' part from the harmonic modes at Γ. One soft mode can dominate that part in a cell.", "known_error": "These weren't themselves checked against measurements. In 356 oxide cells both constants were a median 2% above those of a method in VASP, whose static constant erred by about 25% against measured oxides. That one was 1.6 to 1.8 times too high for five of nine films with much La or Zr, and only 0.4 to 0.6 of the four highest measured constants, those of Nb₂O₅, SrTa₂O₆, LaLuO₃ and a bismuth borate.", "electronic_dielectric_constant": 3.78, "static_dielectric_constant": 13.8, "mean_born_charges_e": {"In": 3.24, "O": -2.0, "Si": 3.23, "Zn": 2.11}}, "run_times": ["r²SCAN+rVV10 relaxation, perturbation theory with a field and Allen–Feldman sums in our DFT code (103 atoms): 553 s on 16 vCPUs (AMD EPYC)."]}